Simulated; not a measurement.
{"formula": "Mg2NiCu", "space_group": "P4/mmm", "property": "optical response and colour of a metal", "method": {"name": "r²SCAN", "program": "dft", "known_error": "In our tests on 21 metals, its reflectance near 633 nm missed the measured one by 4 percentage points in the median, but by 19 to 28 in copper, TiN and AuAl₂, and in an earlier test by 38 in VN."}, "notes": ["The spectrum is that of independent particles, without local fields or spin–orbit coupling. The free electrons' damping isn't calculated, but taken as 0.1 eV. The transitions between bands are smeared by 0.1 eV, and their lifetimes, which would smooth peaks and dips, are left out.", "A reflectance is a flat surface's at normal incidence, and the colour is that of its mirror reflection in daylight. They and ε are means over polarisations. The film is free-standing and has that mean ε, and the sunlight is AM1.5G. The sphere is far smaller than the wavelength, and a value for a range is a mean over photon energy. The dip is the lowest clear local minimum from 390 to 750 nm, and its place is only rough.", "r²SCAN puts the filled d bands of Cu too high, so any transitions from them begin too low, in a true metal by some tenths of an eV. These are the figures of the magnetic order that is given, and can change much with that order. The plasma energy and colour can be far off if the moments are false.", "The lowest plasmon is taken as the first energy at which ε₁ rises through zero with an ε₂ under 2, or under 5 if that zero is sharp. The strongest peak of energy loss can lie far higher. Over 8 eV ε₁ often grazes zero, so the plasmon can be many eV wide, and another zero could have counted. Its energy hasn't been tested against measurement."], "caution": "The crystal's structure or ground state is in some doubt; see the notes after the results.", "values": {"unscreened_plasma_energy_of_free_electrons_eV": 6.24, "least_unscreened_plasma_energy_over_polarisations_eV": 6.17, "polarisation_of_plasmon_and_onset": "none, as they are those of the mean ε", "lowest_plasmon_eV": 13.88, "interband_onset_eV": null, "reflectance_percent": {"450 nm": 66, "550 nm": 61, "633 nm": 61, "650 nm": 62}, "permittivity_at_633_nm": {"ε1": -7.4, "ε2": 14}, "dip_in_reflectance": {"wavelength_nm": 620, "reflectance_percent": 60}, "interband_ε2": {"0.5 eV": 97, "0.75 eV": 48, "1 eV": 22, "1.25 eV": 14, "1.5 eV": 12, "2 eV": 14, "3 eV": 9.1, "5 eV": 4.2}, "plasmonic_quality_−ε1/ε2_at_633_nm": 0.51, "colour_CIELAB": {"L*": 83, "a*": 2, "b*": -4, "C*": 4}, "sunlight_absorbed_by_an_opaque_piece_percent": 26, "daylight_through_a_10_nm_film_percent": 26, "width_of_hyperbolic_range_eV": 0.0, "absorption_of_a_small_sphere_in_water_um2_per_um3": {"400 to 700 nm": 17, "700 to 1350 nm": 3.9}, "mean_interband_ε2_from_800_to_2500_nm": 33}, "structure": {"cell": {"a": 3.043, "c": 6.247}, "sites": [["Mg", "2g", 0, 0, 0.2409], ["Ni", "1c", 0.5, 0.5, 0], ["Cu", "1d", 0.5, 0.5, 0.5]], "relaxed_in": "r²SCAN", "starting_structure": "a calculated one from the Alexandria database"}, "ground_state": {"method": "r²SCAN", "program": "dft", "energy_above_hull_meV_per_atom": 61, "magnetic_order": "antiferromagnetic", "kind_of_order_is_decided_in_this_method": false}, "notes_on_the_results": {"notes": ["The free electrons' plasma energy is 6.24 eV (6.3 across c and 6.2 along c). With the transitions between bands, the lowest plasmon lies at 13.88 eV, where the mean ε₁ rises through zero and ε₂, with the free electrons' part, is 0.61.", "Up to 8 eV, the mean ε₂ of the transitions between bands has a local peak of 15 at 2.2 eV. It is already over 1 at 0.3 eV, the lowest energy that is looked at, so no onset is given. A clear window, in which it stays under 1 just above the plasmon, is looked for only where the plasmon lies under 5 eV.", "At 633 nm, depending on the polarisation, it reflects 60% across c and 63% along c, a contrast of 3 points.", "The absorption of a small sphere of it in water has no strong, clear peak between 0.5 and 5 eV, but rises to 126 μm² per μm³ by 5 eV. The sphere's plasmon needs ε₁ near −3.5 and a small ε₂.", "The remaining notes are on the crystal's structure and ground state.", "The crystal's relaxation began in space group Pmmm with 4 atoms in the primitive cell, and ended within 0.03 Å of the higher symmetry of space group P4/mmm.", "The magnetic order is undecided, since the lowest states are too close to rank with confidence. DFT often gives a metal weak moments that the real one lacks, so this one's may not be real."]}, "run_times": {"this_property": ["r²SCAN single point with independent-particle optics (8 atoms, 1,936 k-points, 484-point k-mesh for the optics, 105 bands, k·p interpolation between the k-points, spin-polarised): 60 s on 16 vCPUs (AMD EPYC)."]}}